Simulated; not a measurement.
{"formula": "TbOsGa3", "space_group": "Pm-3m", "property": "surface energy and work function", "of": {"face": "(1 1 1)", "terminations": ["3 Ga, with Ga at 0.61 Å beneath it as cut", "3 Tb, with 3 Ga at 0.77 Å beneath it as cut"]}, "method": {"name": "r²SCAN on a slab", "program": "our DFT code", "known_error": "In our r²SCAN tests, work functions were 0.2 eV too low on average and up to 0.7 (37 faces of 16 crystals), and five elements' mean surface energies within 21% of measurement; compounds' are untested."}, "notes": ["The surface stress is rough: in our test on one face of a metal, it went from 0.8 to 1.9 N/m with the mesh and the thickness.", "The cut breaks 21.2 Tb–Ga (2.95 to 3.20 Å), 11.3 Ga–Ga (2.67 to 3.22 Å), 8.5 Os–Ga (2.65 Å) and 8.5 Tb–Os (3.20 Å) bonds per nm², for the two new faces together.", "The slab's two sides differ, so its energy and stress are their means, and any pair of numbers is in the order of the terminations.", "The slab is bare and stoichiometric. A learned potential (PET-OMat) chose its cut and starting positions, from which r²SCAN relaxed it, with its middle held. A reconstruction may have been missed, and no other thickness was tried.", "The values leave out spin–orbit coupling.", "The remaining notes are on the crystal's structure and ground state.", "Tb is calculated as trivalent, with its 4f electrons held in the core, so their moment and levels are left out. Its PAW file is pslibrary's, regenerated with an added f projector that was set by agreement with VASP.", "The ground state's values with spin–orbit coupling are our DFT code's without it, plus the changes that VASP finds in r²SCAN, since our DFT code can't add it with our PAW files that hold 4f electrons in the core."], "caution": "Some of these results are doubtful; see the notes after them.", "values": {"mean_surface_energy_J_per_m2": 1.55, "work_function_eV": [4.38, 2.68], "mean_tensile_surface_stress_averaged_over_directions_N_per_m": 1.7, "outer_atoms_move_out_from_slab_middle_A": [{"Ga": -0.07}, {"Tb": -0.25}]}, "structure": {"cell": {"a": 6.395}, "sites": [["Tb", "3c", 0, 0.5, 0.5], ["Os", "3d", 0.5, 0, 0], ["Ga", "1b", 0.5, 0.5, 0.5], ["Ga", "8g", 0.2089, 0.2089, 0.2089]], "relaxed_in": "r²SCAN", "starting_structure": "a measured one from the Crystallography Open Database", "slab": {"atoms": 45, "thickness_A": 11.1, "surface_cell": {"a": 9.04, "b": 9.04, "gamma": 60.0}}}, "ground_state": {"method": "r²SCAN", "program": "our DFT code", "energy_above_hull_meV_per_atom": 8, "magnetic_order_without_4f_moments": "none"}, "notes_on_the_results": {"notes": ["Another cut of this face, which the learned potential puts about as low or lower, wasn't calculated to the end or failed a check."]}, "run_times": {"this_property": ["The learned potential PET-OMat, first guess at the structure, which DFT may not use (15 atoms): 11 s on 4 vCPUs (AMD EPYC).", "The learned potential PET-OMat, screening and relaxations of candidate slabs, 3 runs (at most 112 atoms): from 49 s (1 face) to 2.2 min (8 faces) on 16 vCPUs (Intel Xeon), summing to 4.0 min.", "Our DFT code, r²SCAN relaxation in a fixed cell, 4 runs (cell with vacuum): from 27 s (30 atoms, 36 k-points, 5 steps) to 8.5 min (90 atoms, 12 k-points, 8 steps) on 16 vCPUs, summing to 11 min.", "Our DFT code, r²SCAN single point, 6 runs: from 16 s (15 atoms, 891 k-points) to 3.3 min (90 atoms, 24 k-points, cell with vacuum) on 16 vCPUs, summing to 6.5 min.", "Our DFT code, r²SCAN single point, 2 runs (15 atoms): 54 s (648 k-points) and 2.0 min (810 k-points) on 4 vCPUs (Intel Xeon).", "Together these used 5.8 vCPU-hours.", "These runs were for 4 cuts of its faces together."]}}